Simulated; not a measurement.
{"formula": "BaCuGe", "space_group": "Pnma", "property": "electric field gradients and quadrupole couplings", "method": {"name": "r²SCAN", "program": "dft", "known_error": "In our tests on 74 crystals, 83 quadrupole couplings of various elements lay typically 10% from the measured ones, and within 25% four times in five, though small ones can be far off."}, "notes": ["The gradients are for atoms at rest. Vzz is the tensor's principal value of largest size. A coupling is the size of eQVzz/h, for the isotope's tabulated quadrupole moment Q (Stone, IAEA, INDC(NDS)-0833, 2021)."], "caution": "Some of these results are doubtful; see the notes after them.", "structure": {"cell": {"a": 7.732, "b": 4.245, "c": 9.884}, "sites": [["Ba", "4c", 0.0006, 0.25, 0.1974], ["Cu", "4c", 0.1036, 0.25, 0.5194], ["Ge", "4c", 0.298, 0.25, 0.94]], "relaxed_in": "r²SCAN", "starting_structure": "a calculated one from the Open Quantum Materials Database"}, "values": {"sites": {"Ba": {"Vzz_1e21_V_per_m2": -7.06, "asymmetry": 0.6, "isotope": "137Ba", "quadrupole_coupling_size_MHz": 40.3, "highest_NQR_line_MHz": 21.3}, "Cu": {"Vzz_1e21_V_per_m2": 2.69, "asymmetry": 1.0, "isotope": "63Cu", "quadrupole_coupling_size_MHz": 14.3, "highest_NQR_line_MHz": 8.24}, "Ge": {"Vzz_1e21_V_per_m2": 2.95, "asymmetry": 0.49, "isotope": "73Ge", "quadrupole_coupling_size_MHz": 14.0, "highest_NQR_line_MHz": 2.28}}}, "ground_state": {"method": "r²SCAN", "program": "dft", "energy_above_hull_meV_per_atom": 62, "magnetic_order": "none"}, "notes_on_the_results": {"notes": ["By Löwdin's projections, Cu's d orbitals hold 9.70 electrons, and dxy + dx²−y² − (dxz + dyz)/2 − dz² is −0.11, with z along the axis of Vzz. These counts move charge from anions to cations, so they compare only between sites with like neighbours, and to about 0.03 electron. A positive imbalance makes Vzz more positive, but uneven p orbitals, which aren't counted, often outweigh it.", "At Ba and Ge, a coarser mesh of k-points may change the gradient by up to a quarter, or by 0.04 × 10²¹ V/m² where it is small.", "Where the asymmetry is near 1, Vzz's sign and axis say little.", "The remaining notes are on the crystal's structure and ground state.", "Another structure of this formula, one from Alexandria in space group P2_13, lies 21 meV per atom below the crystal."]}, "run_times": {"this_property": ["r²SCAN single point with electric field gradients, 2 runs (12 atoms): 15 s (270 k-points) and 21 s (600 k-points) on 16 vCPUs (AMD EPYC).", "r²SCAN single point (12 atoms, 270 k-points): 21 s on 16 vCPUs (AMD EPYC).", "Together these used 15 vCPU-minutes."]}}